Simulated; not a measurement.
{"formula": "KRaBiO4", "space_group": "I4mm", "property": "refractive index and optical absorption", "method": {"name": "r²SCAN by independent particles, moved to HSE06's gap, without excitons, local fields, phonons or spin–orbit coupling", "program": "dft", "known_error": "In our tests on 54 crystals with direct gaps over 1.2 eV, it missed the refractive index measured below the gap by 3% on average, while Abbe numbers were about a quarter too high, and absorption near the edge was often only half the measured."}, "notes": ["If p, d or f levels of Bi form a band edge, spin–orbit coupling mixes them, which can brighten a weak or forbidden transition, though not one that parity forbids.", "The onsets share the error of HSE06's gap. In our tests on 150 semiconductors to which it gave 1 to 4 eV, HSE06 missed the measured gap by 0.3 eV on average, and was up to about 1 eV too narrow in ionic ones.", "The remaining notes are on the crystal's structure and ground state.", "Nearly all the compounds of Ra from which the hull is built are copies of like elements' compounds, so a missing competing phase is likelier than usual.", "The gap in r²SCAN is typically 20 to 30% too narrow, by our tests."], "caution": "Some of these results are doubtful; see the notes after them.", "values": {"refractive_index_at_long_wavelengths": 2.05, "electronic_permittivity": 4.18, "refractive_index_at_589_nm": 2.16, "refractive_index_at_589_nm_by_polarisation": {"across c": 2.12, "along c": 2.24}, "birefringence_at_long_wavelengths": 0.102, "birefringence_at_589_nm": 0.12, "abbe_number": null, "onset_of_direct_absorption_at_1_per_μm_eV": 2.74, "onset_above_band_gap_eV": 0.43, "onset_of_direct_absorption_at_10_per_μm_eV": 2.99, "direct_absorption_at_589_nm_per_μm": 0, "efficiency_of_an_ideal_solar_cell_0.5_μm_thick_by_direct_absorption_percent": 6.5}, "structure": {"cell": {"a": 4.279, "c": 13.565}, "sites": [["K", "2a", 0, 0, 0], ["Ra", "2a", 0, 0, 0.2964], ["Bi", "2a", 0, 0, 0.6401], ["O", "2a", 0, 0, 0.4912], ["O", "2a", 0, 0, 0.7934], ["O", "4b", 0, 0.5, 0.1506]], "relaxed_in": "r²SCAN", "starting_structure": "a guess, made by putting other elements into another crystal's structure, with its cell estimated from like compounds, by learned potentials and a fit to DFT's volumes"}, "ground_state": {"method": "r²SCAN", "program": "dft", "energy_above_hull_meV_per_atom": 0, "magnetic_order": "none"}, "notes_on_the_results": {"notes": ["Every transition is moved up by 0.94 eV, which makes the least direct gap 2.74 eV, as in HSE06. The band gap in HSE06 is 2.31 eV, and without phonons nothing is absorbed between the two.", "The transition across r²SCAN's least direct gap, at Γ, is weak: its Kane energy 2|p|²/m is 0.65 eV, as a mean over polarisations (0.98 across c and 0.00 along c). That is summed over the 2 transitions within about 0.03 eV of the lowest. The first transition at that point whose mean Kane energy is 1 eV or more lies 0.37 eV higher.", "The polarisations' onsets lie close together: their spread, from where one reaches 1 per μm to where all do, is 0.02 eV.", "Up to 10 eV, the mean ε₂, smoothed by 0.1 eV, has peaks of 2.2 at 3.8 eV, 4.7 at 5.8 eV and 3.9 at 7.6 eV.", "The mean index rises by 0.1427 from 656 to 486 nm, for an Abbe number of 8.2, which doesn't count, since the crystal absorbs at or near those wavelengths.", "Sunlight (AM1.5G) offers 8.8 mA/cm² above the band gap of 2.31 eV, of which a film 500 nm thick on a mirror, with no reflection at its front, absorbs 3.5 by direct transitions. With only the radiative loss of a perfect absorber with that gap, a film's efficiency would be 6.5%. With so indirect a gap a real film also absorbs with a phonon's help, as silicon does, and could be far more efficient.", "Spin–orbit coupling, which is left out, narrows the least direct gap by 0.12 eV, and may move the onsets by as much."]}, "run_times": {"this_property": ["HSE06 single point with band energies (7 atoms, 147 k-points, bands at 5 k-points): 35 s on 16 vCPUs (Intel Xeon).", "r²SCAN single point with independent-particle optics, 2 runs (7 atoms, 147 k-points): 15 s (1 k-point for the optics, 17 empty bands) and 92 s (31 empty bands, k·p interpolation between the k-points) on 4 vCPUs (AMD EPYC).", "Together these used 16 vCPU-minutes."]}}